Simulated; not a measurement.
{"formula": "PdSe", "space_group": "P4_2/mbc", "property": "relaxed structure and ground state", "method": {"name": "OFR2", "program": "VASP 6.6.1", "in_general": "The crystal is relaxed with density functional theory in VASP, a plane-wave PAW code, using OFR2, a meta-GGA functional that takes the density's Laplacian in place of the orbitals' kinetic energy, with spin. DFT starts from a learned potential's guess (PET-MAD or PET-OMat) where that lies near the starting structure, and from the starting structure too where the guess goes far. A few collinear magnetic orders are tried wherever a moment survives, and the relaxation keeps the starting symmetry unless such an order lowers it. All this is at 0 K, for perfectly ordered crystals, without zero-point energy, spin–orbit coupling, a Hubbard U or long-range dispersion forces. VASP gives the energies, forces and stresses, and our own optimiser moves the atoms and the cell, with the stress corrected for the finite cutoff. In our tests 14 of 17 magnets with up to four atoms gave a result, for 4 to 38 core-hours each, and most larger ones hadn't after three hours on 16 CPUs. Its stress missed its energy's slope by enough to move the volumes of elemental H, Mn and Fe by 4 to 5%, and its forces on Zr were noisy by up to 0.08 eV/Å. Two elements that it doesn't take here converged in it to energies that seem too low by over 0.1 eV per atom, and a compound could do the same.", "caveats": ["In our tests this functional took one or more elements, which it isn't run on, to energies that seem too low by over 0.1 eV per atom. A compound could do the same."]}, "values": {"volume_Å3_per_atom": 19.71, "density_g_per_cm3": 7.81, "formation_energy_eV_per_atom": -0.365, "band_gap_eV": 0.24, "least_direct_gap_eV": 0.4, "magnetic_order": "none"}, "structure": {"cell": {"a": 11.611, "c": 7.018}, "sites": [["Pd", "8g", 0.113, 0.613, 0.25], ["Pd", "8h", 0.0453, 0.1294, 0], ["Pd", "8h", 0.2315, 0.3573, 0], ["Se", "8g", 0.4034, 0.9034, 0.25], ["Se", "16i", 0.1099, 0.8231, 0.2247]], "relaxed_in": "OFR2", "starting_structure": "a measured one from the Crystallography Open Database", "before_relaxation": {"space_group": "P4_2/mbc", "cell": {"a": 11.565, "c": 6.998}, "sites": [["Pd", "8g", 0.1126, 0.6126, 0.25], ["Pd", "8h", 0.0451, 0.1307, 0], ["Pd", "8h", 0.2318, 0.3578, 0], ["Se", "8g", 0.4033, 0.9033, 0.25], ["Se", "16i", 0.1101, 0.823, 0.2248]]}}, "measured": ["Measured at 153 K: a = 11.565 Å and c = 6.998 Å (Zeitschrift für Kristallographie - New Crystal Structures 216, 485, 2001; COD 8101145). The relaxed volume is 1.1% larger. In the measured cell, the relaxed fractional coordinates put every atom within 0.02 Å of its measured place."], "notes_on_the_results": {"notes": ["Relaxed PdSe: space group P4_2/mbc, 48 atoms in the primitive cell, 19.71 Å³ per atom, 7.81 g/cm³", "Neighbours: Pd1 has 4 Se (2 at 2.44 and 2 at 2.45 Å) [PdSe₄ square, angles 81 to 94°]. Pd2 has 4 Se (2 at 2.46 and 2 at 2.47 Å) and 1 Pd at 3.18 Å [PdSe₄ square, angles 80 to 103°]. Pd3 has 4 Se (2 at 2.41 and 2 at 2.46 Å) [PdSe₄ square, angles 80 to 93°]. Se1 has 4 Pd (2 at 2.41 and 2 at 2.44 Å). Se2 has 4 Pd (1 at 2.45, 2 at 2.46 and 1 at 2.47 Å).", "Formation energy: −0.365 eV per atom, from fcc Pd (space group Fm-3m, ferromagnetic in OFR2, unlike the real metal) and trigonal Se (space group P3_121).", "Magnetism: no moments survive from a start with parallel spins.", "Band gap (OFR2): 0.24 eV, indirect, from Γ to a point near k = (0.44, 0, 0.5). The least direct gap is 0.40 eV, at a point near k = (0.39, 0, 0.5). Here k is in the reciprocal axes of the conventional cell."]}, "run_times": {"this_calculation": ["The learned potential PET-MAD, first guess at the structure, which DFT may not use (48 atoms): 14 s on 4 vCPUs (AMD EPYC).", "VASP, OFR2 single point, 3 runs (48 atoms): from 19 min (24 k-points) to 39 min (8 k-points, spin-polarised, light settings) on 16 vCPUs (Intel Xeon), summing to 84 min.", "The learned potential PET-OMat, finite-difference Hessian to precondition DFT's relaxation (48 atoms): 13 s on 4 vCPUs (Intel Xeon).", "VASP, OFR2 relaxation (48 atoms, 12 k-points, 4 steps): 44 min on 16 vCPUs (AMD EPYC).", "VASP, OFR2 single point with band energies (48 atoms, 24 k-points, bands at 60 k-points): 89 min on 16 vCPUs (Intel Xeon).", "Together these used 58 vCPU-hours."]}}